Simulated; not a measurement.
{"formula": "Al2SiTe", "space_group": "I-42d", "property": "point defect", "of": {"defect": "Si on Al's site"}, "method": {"name": "r²SCAN+rVV10 supercell at one k-point, searched from several starting structures in PBEsol, corrected for its size, and set against HSE06's band edges", "program": "VASP 6.6.1, with our DFT code for the band edges and the permittivity, and pydefect 0.10.1 for the correction"}, "notes": ["Charges from +1 to −1 were calculated, in a supercell of 48 atoms whose images lie 11.1 Å apart. There, at one mean-value k-point, away from Γ, VASP relaxed 13 defect structures with PBEsol, and then, with r²SCAN+rVV10, the best at each charge that the defect held. A relaxation stops, often at its first step in the second functional, once it is predicted to gain under 4 meV more in the first or 8 meV in the second, and that gain is counted. One that runs out of steps may have up to 50 meV left. The size correction (after Kumagai and Oba) uses a static permittivity of 11.5 to 12.1 by axis.", "Only the nearest neighbours are listed, so longer bonds may be left out.", "The remaining notes are on the crystal's structure and ground state.", "The gap in r²SCAN+rVV10 is typically 20 to 30% too narrow, by our tests.", "With spin–orbit coupling a gap in r²SCAN+rVV10 is usually too narrow, so it needn't be nearer the real one than the gap without."], "caution": "Some of these results are doubtful; see the notes after them.", "structure": {"cell": {"a": 5.941, "c": 11.883}, "sites": [["Al", "8d", 0.2047, 0.25, 0.125], ["Si", "4a", 0, 0, 0], ["Te", "4b", 0, 0, 0.5]], "relaxed_in": "r²SCAN+rVV10", "starting_structure": "a calculated one from the Alexandria database"}, "values": {"host_band_gap_eV": 1.58, "stable_charges": [1, -1], "transition_levels": [{"charges": "+1/-1", "above_valence_band_eV": 1.26, "below_conduction_band_eV": 0.32}], "formation_energy_with_fermi_level_at_valence_band_top_eV": {"+1": 0.27, "0": 1.67, "-1": 2.8}, "formation_energy_with_fermi_level_in_mid_gap_eV": 1.06, "growth_for_these_energies": {"favours_the_defect": "most", "chemical_potentials_from_elements_at_0_K_eV": {"Si": 0.0, "Al": 0.0}, "in_equilibrium_with": ["the phases into which the crystal would decompose, in its place", "elemental Al", "elemental Si"]}, "capture_of_a_carrier": {"charge_before": -1, "captures": "hole", "zero_phonon_line_eV": 1.12, "relaxation_energy_eV": 0.54, "mean_phonon_energy_meV": 24, "huang_rhys_factor": 22.8, "classical_barrier_to_nonradiative_capture_eV": 0.16, "emission_peak_if_radiative_eV": 0.59, "emission_width_at_300_K_eV": 0.41}}, "ground_state": {"method": "r²SCAN+rVV10", "program": "our DFT code", "energy_above_hull_meV_per_atom": 41, "magnetic_order": "none"}, "notes_on_the_results": {"notes": ["Aligned by the mean electrostatic potential, HSE06's valence-band top lies 0.24 eV below r²SCAN+rVV10's, and its conduction-band bottom 0.11 eV above r²SCAN+rVV10's, whose gap is 1.22 eV with the supercell's settings. These values leave out spin–orbit coupling, which narrows the ground state's gap by 0.12 eV. Unless it is said below, a deep level stays put while those edges move, so its depth changes by that edge's shift.", "The level (+1/−1) takes more than one electron at once (negative U), and there the charge 0 lies 0.14 eV higher.", "At a charge of +1, it has 2 Si at 2.35 Å and 2 Te at 2.66 Å, where Al had 2 Si at 2.43 Å and 2 Te at 2.74 Å. At a charge of −1, it has 2 Si at 2.35 Å, 1 Al at 2.65 Å and 1 Te at 2.69 Å, where Al had 2 Si at 2.43 Å and 2 Te at 2.74 Å (of which 1 Te is now 3.84 Å away), and lies 1.2 Å off the site.", "These energies put the crystal 41 meV per atom above its competing phases of other formulas, so it is taken as level with them, which narrows the chemical potentials' range or fixes them.", "At a charge of −1 the defect can capture a hole from the valence-band top, which frees 1.12 eV. The atoms then move, by 6.6 amu^½ Å in mass-weighted distance, and give 0.54 eV to phonons, so the emission peaks at 0.59 eV. Of that relaxation, 0.03 eV is the correction for the cell's size, mostly for the ions' polarisation beyond it. The motion and its forces are only those within the cell. By the forces that set off that motion, the phonons' mean energy is 24 meV, and so the Huang–Rhys factor is 23. That makes the band 0.26 eV wide at half its height in the cold, and 0.41 eV at 300 K. The two states' parabolas cross 0.16 eV up, which is the classical barrier to capture without light. Any error in HSE06's gap passes into these energies. This capture is at the level (0/−1), 1.12 eV above the valence-band top and 0.46 eV below the conduction-band bottom. That isn't among the levels above, since the state at a charge of 0 misses being stable by 0.14 eV where it comes nearest. In that state, with one unpaired electron, it has 2 Si at 2.34 Å and 2 Te at 2.69 Å, where Al had 2 Si at 2.43 Å and 2 Te at 2.74 Å. Stiff modes rule the phonons' mean energy, so the Huang–Rhys factor is a lower bound. In our tests in GaN, this method's emission peaks were 0.15 to 0.9 eV too low."], "on_the_method": {"known_error": "This sort of defect wasn't checked systematically, but donors' levels deeper than 0.1 eV were 0.4 eV from measured ones on average, and anion vacancies' 0.6 eV; formation energies were 0.5 eV off for Schottky and Frenkel pairs, nearly all in halides, and a like calculation of neutral oxygen vacancies was 0.8 eV off."}}, "run_times": {"this_property": ["Our DFT code, r²SCAN single point, 2 runs (8 atoms): 4 s (75 k-points) and 9 s (200 k-points) on 4 vCPUs.", "Our DFT code, r²SCAN single point with band energies, 3 runs (8 atoms, 75 k-points): from 5 s (bands at 6 k-points) to 8 s (bands at 22 k-points) on 4 vCPUs, summing to 20 s.", "Our DFT code, HSE06 single point with band energies (8 atoms, 75 k-points, bands at 3 k-points): 58 s on 16 vCPUs (AMD EPYC).", "Our DFT code, r²SCAN single point with band energies (8 atoms, 5×5×5 k-mesh, bands at 4 k-points): 7 s on 4 vCPUs (AMD EPYC).", "Our DFT code, r²SCAN DFPT Γ-point phonons, permittivity and Born charges with their ground state (8 atoms, 147 k-points, 8×8×8 k-mesh for the density and further k-points of its own for the field's response): 28 s on 16 vCPUs (AMD EPYC).", "pydefect, finite-size charge corrections, 14 runs: 2 to 3 s each on 4 vCPUs, summing to 32 s.", "Its runs, timed or not, include those on the perfect crystal, and any on an element, but not those behind its hull of competing phases."]}}